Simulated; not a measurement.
{"formula": "Rb2LiPaTe4", "space_group": "P2/m", "property": "effective masses", "method": {"name": "r²SCAN+rVV10 without spin–orbit coupling or phonons, as the bare bands' conductivity masses, averaged over each edge's carriers at 300 K", "program": "The DFT code and BoltzTraP2 26.3.1"}, "notes": ["A carrier's mass is the harmonic mean over directions.", "The distance to the next band is the least at one k-point, among the states within 0.1 eV of the edge.", "Values are capped at 50 mₑ. A heavier mass is only rough, and the interpolation's noise can make it far too light.", "In reality an actinide's 5f bands are much changed by spin–orbit coupling and by correlation, which are left out, so the figures for any edge that is made of them are only a rough guide.", "Coordinates of k are in the reciprocal axes of the conventional cell.", "The remaining notes are on the crystal's structure and ground state.", "Few compounds of Pa have been made, so a missing competing phase is likelier than usual.", "Without spin–orbit coupling, a narrow gap in r²SCAN+rVV10 of a compound of Sb, Te, Hg or Tl can be too wide as well as too narrow.", "With spin–orbit coupling a gap in r²SCAN+rVV10 is usually too narrow, so it needn't be nearer the real one than the gap without."], "caution": "Some of these results are doubtful; see the notes after them.", "values": {"electron_mass_mₑ": 10, "electron_masses_by_direction_mₑ": {"along b": 3.5, "at 17° from [101]": "over 50", "at 9° from [10−1]": "over 50"}, "electron_density_of_states_mass_mₑ": 17, "effective_density_of_conduction_states_at_300_K_per_cm3": 1.7e+21, "conduction_bottom_at": "zone-boundary point k = (0.5, 0.5, −0.5)", "distance_to_the_next_conduction_band_eV": 0.0, "hole_mass_mₑ": 1.8, "hole_masses_by_direction_mₑ": {"along a": 1.3, "normal to the ab plane": 1.9, "along b": 3.0}, "hole_density_of_states_mass_mₑ": 4.3, "effective_density_of_valence_states_at_300_K_per_cm3": 2.3e+20, "valence_top_at": "near k = (0.24, 0.1, −0.35)", "distance_to_the_next_valence_band_eV": 0.05}, "structure": {"cell": {"a": 7.607, "b": 4.568, "c": 8.72, "beta": 107.26}, "sites": [["Rb", "1a", 0, 0, 0], ["Rb", "1e", 0.5, 0.5, 0], ["Li", "1f", 0, 0.5, 0.5], ["Pa", "1g", 0.5, 0, 0.5], ["Te", "2m", 0.2459, 0, 0.6949], ["Te", "2n", 0.2715, 0.5, 0.3039]], "relaxed_in": "r²SCAN+rVV10", "starting_structure": "a calculated one from the Alexandria database"}, "ground_state": {"method": "r²SCAN+rVV10", "program": "dft", "energy_above_hull_meV_per_atom": 40, "magnetic_order": "none"}, "notes_on_the_results": {"notes": ["Electrons, whose edge lies at the zone-boundary point k = (0.5, 0.5, −0.5): 3.50 mₑ along b, 99 at 17° from [101] and 300 at 9° from [10−1], with a harmonic mean of 10.0. Their density-of-states mass, with all bands and valleys, is 16.8 mₑ. At the edge's own wavevector, the next band lies 0.04 eV higher. Among the states within 0.1 eV of the edge, that vertical distance falls to zero.", "HSE06 puts the conduction bottom at zone-boundary point k = (0.5, 0.5, 0), so the electrons' masses may differ from these."], "on_the_method": {"known_error": "We have no test on bands as narrow as its electrons', whose masses depend strongly on the functional, and whose real carriers often hop as small polarons."}}, "run_times": {"this_property": ["r²SCAN+rVV10 single point with band energies, 5 runs (8 atoms, 80 k-points): from 21 s (bands at 56 k-points) to 32 s (bands at 320 k-points) on 16 vCPUs (Intel Xeon), summing to 2.0 min.", "r²SCAN+rVV10 single point with band energies, 2 runs (8 atoms, 80 k-points): 17 s (bands at 1 k-point) and 22 s (bands at 27 k-points) on 4 vCPUs (Intel Xeon).", "BoltzTraP2, band interpolation and Boltzmann transport (8 atoms, 9 bands, 604 irreducible k-points): 28 s on 4 vCPUs (AMD EPYC).", "Together these used 37 vCPU-minutes."]}}